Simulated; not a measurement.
{"formula": "BaTb2NiO5", "space_group": "Immm", "property": "dielectric response", "method": {"name": "r²SCAN+U (U = 2.4 eV on Ni) finite displacements for the vibrations and the Born charges, by forces and Berry phases, and HSE06 perturbation theory for the electronic permittivity, at 0 K, in its magnetic order and averaged over that order's domains", "program": "our DFT code", "known_error": "In our tests of this method on magnetic insulators in which HSE06 gave a value, most of them with a U, the electronic permittivity was typically 5% from the measured one (12 crystals, whose mean errors reached 10%), and the static one typically 7% (15, many measured at room temperature, whose mean errors reached 21%), but no tested crystal had 4f in the core."}, "notes": ["Perturbation theory here doesn't take r²SCAN with spin, so the electronic permittivity is HSE06's, on the same structure.", "The indices and the reflectance, at normal incidence, hold well below the gap and above the vibrations, and the polarisability is by Clausius and Mossotti's relation. A single permittivity is a mean over directions, and the single index and the reflectance follow from the mean electronic permittivity. The principal indices are listed lowest first, and the birefringence is their spread.", "Tensors have x along a and y in the plane of a and b, and a Born tensor is that of the atom at its site's listed position, with a row for each direction of the field. An element's sites are numbered in the structure's order.", "The listed frequencies are harmonic, at Γ and transverse, with each degenerate set given once. Stability away from Γ wasn't calculated.", "The remaining notes are on the crystal's structure and ground state.", "Tb is calculated as trivalent, with its 4f electrons held in the core, so their moment and levels are left out. Its PAW file is pslibrary's, regenerated with an added f projector that was set by agreement with VASP.", "Tb's filled 4f level can really lie above the anions' bands, and narrow the gap greatly.", "In our tests on oxides of divalent Mn or Ni, the gap in r²SCAN with a U was mostly too narrow, by up to 1.8 eV.", "r²SCAN+U can choose the wrong magnetic order, or give one to a crystal that really has none."], "values": {"static_permittivity": 22.1, "electronic_permittivity": 4.15, "ionic_permittivity": 17.9, "refractive_index": 2.04, "principal_refractive_indices": [2.022, 2.029, 2.059], "birefringence": 0.037, "reflectance_below_the_gap": 0.117, "electronic_polarisability_Å3_per_formula_unit": 15.2, "static_permittivity_tensor": [[29.2, 0, 0], [0, 20.2, 0], [0, 0, 16.9]], "electronic_permittivity_tensor": [[4.12, 0, 0], [0, 4.09, 0], [0, 0, 4.24]], "born_charges_e": [{"site": "Ba", "mean": 2.86, "tensor": [[2.78, 0, 0], [0, 3.22, 0], [0, 0, 2.57]]}, {"site": "Tb", "mean": 3.72, "tensor": [[3.64, 0, 0], [0, 3.59, 0], [0, 0, 3.94]]}, {"site": "Ni", "mean": 1.87, "tensor": [[1.83, 0, 0], [0, 1.57, 0], [0, 0, 2.2]]}, {"site": "O1", "mean": -2.31, "tensor": [[-2.49, 0, 0], [0, -1.68, 0], [0, 0, -2.76]]}, {"site": "O2", "mean": -2.46, "tensor": [[-2.35, 0, 0], [0, -2.57, 0.41], [0, 0.47, -2.47]]}], "infrared_active_frequencies_cm-1": [46, 94, 107, 120, 177, 179, 206, 267, 308, 314, 381, 417, 573, 765], "permittivity_that_each_adds": [4.36, 0.56, 0.79, 1.97, 0.05, 2.54, 0.96, 2.07, 1.39, 2.19, 0.7, 0.27, 0.01, 0.08], "other_optical_frequencies_cm-1": [118, 173, 175, 203, 251, 313, 338, 429, 429, 529], "highest_polar_longitudinal_frequency_cm-1": 796}, "structure": {"cell": {"a": 3.775, "b": 5.781, "c": 11.396}, "sites": [["Ba", "2a", 0, 0, 0], ["Tb", "4j", 0.5, 0, 0.2971], ["Ni", "2c", 0.5, 0.5, 0], ["O", "2d", 0.5, 0, 0.5], ["O", "8l", 0, 0.2401, 0.3512]], "relaxed_in": "r²SCAN+U (U = 2.4 eV on Ni)", "starting_structure": "a calculated one from the Materials Project"}, "ground_state": {"method": "r²SCAN+U", "program": "our DFT code", "energy_above_hull_meV_per_atom": 3, "magnetic_order_without_4f_moments": "antiferromagnetic"}, "notes_on_the_results": {"notes": ["Of the 17.9 that the ions add to the mean permittivity, 4.36 comes from the vibration at 46 cm⁻¹ (kinetic energy 77% Ba and 18% Tb), 2.54 from that at 179 cm⁻¹ (43% Ni, 30% O and 27% Tb) and 2.19 from that at 314 cm⁻¹ (73% O and 25% Tb). The polar vibrations' mean frequency, weighted by what each adds and taken over inverse squares, is 84 cm⁻¹.", "The lowest optical vibration's kinetic energy is 77% Ba and 18% Tb, and the highest one's 82% O and 18% Ni.", "The structure's symmetry forbids piezoelectricity.", "For comparison, the crystal was relaxed again and calculated wholly in PBEsol, with a U of 6.2 eV on Ni. Its volume there is 1.8% smaller. Its gap on the k-mesh is then 2.52 eV. That gives a mean electronic permittivity of 4.76 and a static one of 26.5, with the lowest vibration at 39 cm⁻¹. That relaxation, and any run in PBEsol with phonons or Berry phases, count in this record's times, but not in its values."]}, "run_times": {"this_property": ["Our DFT code, r²SCAN+U finite-difference Γ-point phonons with their ground state (18 atoms, 72 k-points, spin-polarised): 19 min on 16 vCPUs (AMD EPYC).", "Our DFT code, r²SCAN+U single point with Berry-phase polarisation, 17 runs (18 atoms, 100 k-points, spin-polarised): 12 to 54 s each on 16 vCPUs (AMD EPYC), summing to 9.0 min.", "Our DFT code, HSE06 single point (18 atoms, 3×3×3 k-mesh, spin-polarised): 3.0 min on 16 vCPUs (AMD EPYC).", "Our DFT code, HSE06 DFPT permittivity and Born charges with their ground state (18 atoms, 3×3×3 k-mesh, spin-polarised): 13 min on 32 vCPUs (AMD EPYC).", "Our DFT code, PBEsol+U single point (18 atoms, 36 k-points, spin-polarised): 23 s on 4 vCPUs (AMD EPYC).", "Our DFT code, PBEsol+U single point (18 atoms, 200 k-points, spin-polarised): 20 s on 16 vCPUs (AMD EPYC).", "Our DFT code, PBEsol+U relaxation (18 atoms, 36 k-points, spin-polarised, 6 steps): 33 s on 16 vCPUs (AMD EPYC).", "Our DFT code, PBEsol+U single point with band energies, 3 runs (18 atoms, 200 k-points, spin-polarised): from 23 s (bands at 54 k-points) to 28 s (bands at 107 k-points) on 16 vCPUs (AMD EPYC), summing to 77 s.", "Our DFT code, PBEsol+U DFPT Γ-point phonons, permittivity and Born charges with their ground state (18 atoms, 72 k-points, 288-point k-mesh for the field's response in a reduced basis, spin-polarised): 22 min on 16 vCPUs (AMD EPYC).", "Together these used 22 vCPU-hours."]}}